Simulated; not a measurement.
{"formula": "Tl3FeCl5", "space_group": "I422", "property": "effective masses", "method": {"name": "r²SCAN+U+rVV10 without spin–orbit coupling or phonons, as the bare bands' conductivity masses, averaged over each edge's carriers at 300 K", "program": "The DFT code and BoltzTraP2 26.3.1"}, "notes": ["A carrier's mass is the harmonic mean over directions.", "The distance to the next band is the least at one k-point, among the states within 0.1 eV of the edge.", "Spin–orbit coupling on its heavy atoms can change the masses markedly.", "The moments are held in their order, which a real crystal may have lost at 300 K. Another order, even of nearly the same energy, can halve or double a heavy mass.", "Values are capped at 50 mₑ. A heavier mass is only rough, and the interpolation's noise can make it far too light.", "These masses can depend strongly on the U, and with the same U two codes differed by a quarter in one of our tests. Real carriers in such a crystal may hop as small polarons, which are left out.", "Coordinates of k are in the reciprocal axes of the conventional cell.", "The remaining notes are on the crystal's structure and ground state.", "In our tests on five chlorides and bromides, the gap in r²SCAN with a U was up to 1.5 eV too narrow.", "r²SCAN+U+rVV10 can choose the wrong magnetic order, or give one to a crystal that really has none.", "With a U, an order of the d orbitals can distort a crystal far more than it really does."], "caution": "Some of these results are doubtful; see the notes after them.", "structure": {"cell": {"a": 8.203, "c": 14.691}, "sites": [["Tl", "2a", 0, 0, 0], ["Tl", "2b", 0, 0, 0.5], ["Tl", "8j", 0.155, 0.655, 0.25], ["Fe", "4c", 0, 0.5, 0], ["Cl", "4e", 0, 0, 0.26], ["Cl", "16k", 0.152, 0.3368, 0.0961]], "relaxed_in": "r²SCAN+U+rVV10 (U = 2.5 eV on Fe)", "starting_structure": "a calculated one from the Materials Project"}, "values": {"electron_mass_mₑ": 16, "electron_masses_by_direction_mₑ": {"in the ab plane": 18, "along c": 13}, "electron_density_of_states_mass_mₑ": 6.7, "effective_density_of_conduction_states_at_300_K_per_cm3": 4.3e+20, "conduction_bottom_at": "zone-boundary point k = (0, 0, 1)", "distance_to_the_next_conduction_band_of_its_spin_eV": 0.11, "hole_mass_mₑ": "over 50", "hole_masses_by_direction_mₑ": {"in the ab plane": 42, "along c": "over 50"}, "hole_density_of_states_mass_mₑ": 21, "effective_density_of_valence_states_at_300_K_per_cm3": 2.3e+21, "valence_top_at": "zone-boundary point k = (0.5, 0.5, 0)", "distance_to_the_next_valence_band_of_its_spin_eV": 0.16}, "ground_state": {"method": "r²SCAN+U+rVV10", "program": "dft", "energy_above_hull_meV_per_atom": 27, "magnetic_order": "antiferromagnetic"}, "notes_on_the_results": {"notes": ["Holes, whose edge lies at the zone-boundary point k = (0.5, 0.5, 0): 41.7 mₑ in the ab plane and 150 along c, with a harmonic mean of 55. Their density-of-states mass, with all bands and valleys, is 20.6 mₑ. At the edge's own wavevector, the next band of its spin lies 0.46 eV lower. Among the states within 0.1 eV of the edge, that vertical distance falls to about 0.16 eV.", "HSE06 puts the valence top at Γ, so the holes' masses may differ from these.", "The remaining notes are on the crystal's structure and ground state.", "The crystal's relaxation began in space group I4/mcm with 18 atoms in the primitive cell, and didn't keep that symmetry."], "on_the_method": {"known_error": "We have no test on magnets or on bands as narrow as its electrons' and holes', whose masses depend strongly on the functional and the U, and whose real carriers often hop as small polarons."}}, "run_times": {"this_property": ["r²SCAN+U+rVV10 single point with band energies, 6 runs (18 atoms, 75 k-points, spin-polarised): from 23 s (bands at 1 k-point) to 2.7 min (bands at 320 k-points) on 16 vCPUs (AMD EPYC), summing to 8.1 min.", "BoltzTraP2, band interpolation and Boltzmann transport (18 atoms, 12 bands, 221 irreducible k-points): 4 s on 4 vCPUs (AMD EPYC).", "Together these used 2.2 vCPU-hours."]}}